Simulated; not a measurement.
{"formula": "BaNb2N4", "space_group": "Cc", "property": "surface energy and band edges", "of": {"face": "(1 1 0)", "terminations": ["half a plane of N, with Nb at 0.81 Å beneath it as cut", "half a plane of N, with Ba at 0.11 Å beneath it as cut"]}, "method": {"name": "r²SCAN on a slab", "program": "dft"}, "notes": ["The cut leaves half of one plane on each side, and a face that ends in a whole plane can have very different values.", "The slab's two sides differ, so its energy and stress are their means, and any pair of numbers is in the order of the terminations.", "The slab is bare and stoichiometric. A learned potential (PET-OMat) chose its cut.", "The remaining notes are on the crystal's structure and ground state.", "The gap in r²SCAN is typically 20 to 30% too narrow, by our tests."], "caution": "Some of these results are doubtful; see the notes after them.", "structure": {"cell": {"a": 8.488, "b": 13.974, "c": 6.138, "beta": 131.95}, "sites": [["Ba", "4a", 0, 0.1119, 0], ["Nb", "4a", 0.0862, 0.434, 0.7218], ["Nb", "4a", 0.2708, 0.2239, 0.7625], ["N", "4a", 0.0292, 0.2394, 0.3504], ["N", "4a", 0.197, 0.4816, 0.5495], ["N", "4a", 0.2236, 0.3169, 0.9425], ["N", "4a", 0.2859, 0.0954, 0.912]], "relaxed_in": "r²SCAN", "starting_structure": "a calculated one from the Alexandria database", "slab": {"atoms": 84, "thickness_A": 17.3, "surface_cell": {"a": 6.14, "b": 15.34, "gamma": 91.7}}}, "values": {"mean_surface_energy_J_per_m2": null, "ionisation_energy_eV": null, "electron_affinity_eV": null}, "ground_state": {"method": "r²SCAN", "program": "dft", "energy_above_hull_meV_per_atom": 39, "magnetic_order": "none"}, "notes_on_the_results": {"notes": ["As cut, the slab has an electric field inside, from a polar cut or from charge that passes between its sides, and it wasn't relaxed. Another termination of this face needn't have one. Such a field tilts a slab's levels, and makes its energy depend on its thickness. So its figures are unreliable, and none is given as a value.", "The cut breaks 7.4 Ba–N (2.73 to 3.08 Å) and 4.2 Nb–N (1.91 to 1.94 Å) bonds per nm², besides 3.2 Ba–N (3.53 to 3.58 Å) contacts, for the two new faces together.", "The remaining notes are on the crystal's structure and ground state.", "The crystal lies 39 meV per atom above another structure of this formula, one from the Materials Project in space group Pa-3."], "on_the_method": {"known_error": "None applies, since it gives no value."}}, "run_times": {"this_property": ["The learned potential PET-OMat, first guess at the structure, which DFT may not use (14 atoms): 9 s on 4 vCPUs (Intel Xeon).", "The learned potential PET-OMat, screening and relaxations of candidate slabs, 5 runs (at most 128 atoms): from 89 s (1 face) to 6.8 min (12 faces) on 16 vCPUs, summing to 15 min.", "r²SCAN single point, 19 runs: from 8 s (28 atoms, 16 k-points, cell with vacuum) to 3.4 min (28 atoms, 432 k-points) on 16 vCPUs, summing to 24 min.", "r²SCAN single point, 6 runs: from 9 s (28 atoms, 4 k-points, cell with vacuum) to 15 s (14 atoms, 63 k-points) on 4 vCPUs (AMD EPYC), summing to 73 s.", "r²SCAN relaxation in a fixed cell, 2 runs (9 k-points, cell with vacuum): 20 s (28 atoms, 6 steps) and 37 s (42 atoms, 7 steps) on 16 vCPUs (Intel Xeon).", "r²SCAN single point with band energies (42 atoms, 16 k-points, bands at 20 k-points, cell with vacuum): 30 s on 16 vCPUs (AMD EPYC).", "r²SCAN single point with band energies, 2 runs (14 atoms, bands at 1 k-point): 7 s (45 k-points) and 7 s (36 k-points) on 4 vCPUs (AMD EPYC).", "HSE06 single point with band energies (14 atoms, 45 k-points, bands at 2 k-points): 28 s on 16 vCPUs (Intel Xeon).", "HSE06 single point (28 atoms, 4 k-points, cell with vacuum): 13 s on 16 vCPUs (AMD EPYC).", "Together these used 11 vCPU-hours.", "These runs were for 7 cuts of its faces together."]}}